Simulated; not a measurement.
{"formula": "BaPtCuSb2", "space_group": "P4/nmm", "property": "electric field gradients and quadrupole couplings", "method": {"name": "r²SCAN", "program": "dft", "known_error": "These runs use's own PAW data, which differ from the ground state's."}, "notes": ["The gradients are for atoms at rest. Vzz is the tensor's principal value of largest size. A coupling is the size of eQVzz/h, for the isotope's tabulated quadrupole moment Q (Stone, IAEA, INDC(NDS)-0833, 2021). A site's number counts its element's sites in the structure's order.", "Spin–orbit coupling is left out, which can move the gradients at and beside Pt and Sb. In our tests it moved some heavy elements' by next to nothing, and Bi's in Bi₂Se₃ by over half.", "We haven't compared a gradient at Pt with measurement, so the known error doesn't cover it."], "caution": "Some of these results are doubtful; see the notes after them.", "values": {"sites": {"Ba": {"Vzz_1e21_V_per_m2": 4.23, "asymmetry": 0.0, "isotope": "137Ba", "quadrupole_coupling_size_MHz": 24.1, "highest_NQR_line_MHz": 12.1}, "Pt": {"Vzz_1e21_V_per_m2": -10.1, "asymmetry": 0.0, "Vzz_axis": "along c (towards a neighbouring Sb)"}, "Cu": {"Vzz_1e21_V_per_m2": -0.39, "asymmetry": 0.0, "isotope": "63Cu", "quadrupole_coupling_size_MHz": 2.09, "highest_NQR_line_MHz": 1.05}, "Sb1": {"Vzz_1e21_V_per_m2": -19.2, "asymmetry": 0.0, "isotope": "121Sb", "quadrupole_coupling_size_MHz": 252, "highest_NQR_line_MHz": 75.5}, "Sb2": {"Vzz_1e21_V_per_m2": 4.91, "asymmetry": 0.0, "isotope": "121Sb", "quadrupole_coupling_size_MHz": 64.5, "highest_NQR_line_MHz": 19.3}}}, "structure": {"origin_choice": 2, "cell": {"a": 4.738, "c": 10.737}, "sites": [["Ba", "2c", 0.25, 0.25, 0.2422], ["Pt", "2c", 0.25, 0.25, 0.6203], ["Cu", "2a", 0.75, 0.25, 0], ["Sb", "2b", 0.75, 0.25, 0.5], ["Sb", "2c", 0.25, 0.25, 0.8743]], "relaxed_in": "r²SCAN", "starting_structure": "a calculated one from the Open Quantum Materials Database"}, "ground_state": {"method": "r²SCAN", "program": "dft", "energy_above_hull_meV_per_atom": 4, "magnetic_order": "none"}, "notes_on_the_results": {"notes": ["By Löwdin's projections in the DFT code, Pt's d orbitals hold 9.07 electrons, and dxy + dx²−y² − (dxz + dyz)/2 − dz² is −0.06, with z along the axis of Vzz. These counts move charge from anions to cations, so they compare only between sites with like neighbours, and to about 0.03 electron. A positive imbalance makes Vzz more positive, but uneven p orbitals, which aren't counted, often outweigh it.", "The gradient at Pt is what is left of large parts that cancel.", "At Ba, Cu, Sb1 and Sb2, a coarser mesh of k-points may change the gradient by up to a quarter, or by 0.04 × 10²¹ V/m² where it is small."]}, "run_times": {"this_property": ["r²SCAN single point with electric field gradients (10 atoms, 1,620 k-points): 63 s on 4 vCPUs (Intel Xeon).", "r²SCAN single point with electric field gradients on a coarser k-mesh as a check (10 atoms, 768 k-points): 77 s on 4 vCPUs (Intel Xeon).", "r²SCAN single point (10 atoms, 384 k-points): 39 s on 4 vCPUs (AMD EPYC).", "Together these used 12 vCPU-minutes."]}}